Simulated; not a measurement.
{"formula": "BiCo(PO4)2", "space_group": "P-3m1", "property": "electric field gradients and quadrupole couplings", "method": {"name": "r²SCAN+U (U = 2.3 eV on Co)", "program": "dft", "known_error": "In our tests on 74 crystals, none a known magnet or with a U, 83 quadrupole couplings lay typically 10% from the measured ones, but small ones can be far off, and in four salts with nearly degenerate d orbitals Fe's Mössbauer splittings were mostly 1.6 to 3 times too large."}, "notes": ["The gradients are for atoms at rest. Vzz is the tensor's principal value of largest size. A coupling is the size of eQVzz/h, for the isotope's tabulated quadrupole moment Q (Stone, IAEA, INDC(NDS)-0833, 2021, and for Bi arXiv:2503.19488). A site's number counts its element's sites in the structure's order. The gradients are calculated with harder PAW data than usual, which can change the gradients at elements other than Bi by about a tenth.", "Spin–orbit coupling is left out, which can move the gradients at and beside Bi. In our tests it moved some heavy elements' by next to nothing, and Bi's in Bi₂Se₃ by over half.", "The gradients are those of the magnetic state, whose order, uneven filling of the orbitals or slight distortion can give a site a gradient or an asymmetry that the structure's symmetry forbids. Where it makes a site's atoms differ, the largest is given. An NQR line leaves out the hyperfine field of that order, which would split it.", "The remaining notes are on the crystal's structure and ground state.", "In our tests on oxides, the gap in r²SCAN with a U missed measured ones by 0.5 eV on average, and was about as often too wide as too narrow.", "r²SCAN+U can choose the wrong magnetic order, or give one to a crystal that really has none."], "caution": "The crystal's structure or ground state is in some doubt; see the notes after the results.", "structure": {"cell": {"a": 5.119, "c": 6.54}, "sites": [["Bi", "1a", 0, 0, 0], ["Co", "1b", 0, 0, 0.5], ["P", "2d", "1/3", "2/3", 0.23], ["O", "2d", "1/3", "2/3", 0.9971], ["O", "6i", 0.1687, 0.8313, 0.3046]], "relaxed_in": "r²SCAN+U (U = 2.3 eV on Co)", "starting_structure": "a calculated one from the Alexandria database"}, "values": {"sites": {"Bi": {"Vzz_1e21_V_per_m2": -28.1, "asymmetry": 0.0, "Vzz_axis": "along c", "isotope": "209Bi", "quadrupole_coupling_size_MHz": 287, "highest_NQR_line_MHz": 47.8}, "Co": {"Vzz_1e21_V_per_m2": -22.9, "asymmetry": 0.1, "isotope": "59Co", "quadrupole_coupling_size_MHz": 233, "highest_NQR_line_MHz": 49.9}, "P": {"Vzz_1e21_V_per_m2": -2.09, "asymmetry": 0.02}, "O1": {"Vzz_1e21_V_per_m2": 6.41, "asymmetry": 0.02, "isotope": "17O", "quadrupole_coupling_size_MHz": 3.97, "highest_NQR_line_MHz": 1.19}, "O2": {"Vzz_1e21_V_per_m2": 9.22, "asymmetry": 0.6, "isotope": "17O", "quadrupole_coupling_size_MHz": 5.71, "highest_NQR_line_MHz": 1.61}}}, "ground_state": {"method": "r²SCAN+U", "program": "dft", "energy_above_hull_meV_per_atom": 103, "magnetic_order": "antiferromagnetic", "kind_of_order_is_decided_in_this_method": false}, "notes_on_the_results": {"notes": ["By Löwdin's projections, Bi's p orbital along the axis of Vzz holds 0.49 electrons, and the two across it 0.42 each on average. These counts move charge from anions to cations, so they compare only between sites with like neighbours, and to about 0.03 electron. In our tests an imbalance of under 0.2 electron followed the gradient poorly.", "The remaining notes are on the crystal's structure and ground state.", "The electrons with a U may settle in several states, and this is the lowest that a search found in this cell."]}, "run_times": {"this_property": ["r²SCAN+U single point with electric field gradients (24 atoms, 120 k-points, spin-polarised, 800 eV cutoff): 57 s on 16 vCPUs (AMD EPYC).", "r²SCAN+U single point (24 atoms, 120 k-points, spin-polarised): 25 s on 16 vCPUs (AMD EPYC).", "Together these used 22 vCPU-minutes."]}}